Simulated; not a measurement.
{"formula": "BaTi3(BO3)4", "space_group": "C2", "property": "infrared spectrum", "method": {"name": "r²SCAN+U (U = 1.4 eV on Ti), from the harmonic vibrations at Γ and the Born charges, with those charges from Berry phases, and with the electronic permittivity in HSE06", "program": "dft", "known_error": "In our tests of r²SCAN on 200 measured infrared and Raman lines of 41 crystals, half of the frequencies were within 1.6% and nine in ten within 7%, soft ones worst, but no intensity was compared with a measurement; none of those tests was on a magnet."}, "notes": ["In our tests HSE06's electronic permittivity was 5% below the measured one in MnO, and 7 to 25% below PBEsol+U's in four oxides.", "By symmetry, the optical modes are 26A + 31B, seen in both Raman and infrared spectra.", "Only a few kinds of bond are examined in naming a mode's motion, so it may also stretch others.", "The lines are at their harmonic, transverse frequencies. Stability away from Γ wasn't calculated. Intensities are areas, averaged over directions and for a mole of the formula as it's written. A relative one has the largest as 100. Brackets give the direction of the field that is absorbed. Only the main shares of the kinetic energy are given.", "The remaining notes are on the crystal's structure and ground state.", "r²SCAN+U can choose the wrong magnetic order, or give one to a crystal that really has none.", "A U can give moments to a compound with one d electron that really has none, as it does the metal SrVO₃, and VO₂, whose ions really pair.", "With a U, an order of the d orbitals can distort a crystal far more than it really does."], "caution": "Some of these results are doubtful; see the notes after them.", "structure": {"cell": {"a": 7.783, "b": 9.63, "c": 6.251, "beta": 112.01}, "sites": [["Ba", "2a", 0, 0, 0], ["Ti", "2a", 0, 0.4415, 0], ["Ti", "4c", 0.2253, 0.7708, 0.5589], ["B", "2b", 0, 0.0514, 0.5], ["B", "2b", 0, 0.4935, 0.5], ["B", "4c", 0.2194, 0.7168, 0.0628], ["O", "2b", 0, 0.6349, 0.5], ["O", "2b", 0, 0.9065, 0.5], ["O", "4c", 0.0603, 0.4209, 0.346], ["O", "4c", 0.104, 0.1196, 0.4014], ["O", "4c", 0.1806, 0.5758, 0.0287], ["O", "4c", 0.1835, 0.7886, 0.224], ["O", "4c", 0.1988, 0.2825, 0.0749]], "relaxed_in": "r²SCAN+U (U = 1.4 eV on Ti)", "starting_structure": "a calculated one from the Alexandria database"}, "values": {"infrared_active_lines": 57, "strongest_line_cm-1": 1344, "its_intensity_km_per_mol": 3467, "total_intensity_km_per_mol": 27284, "highest_polar_longitudinal_frequency_cm-1": 1460, "lines": [{"frequency_cm-1": 48, "symmetry": "B (⊥ b)", "relative_intensity": 0, "raman_active": true, "kinetic_energy": "Ba 48%, O 35%"}, {"frequency_cm-1": 80, "symmetry": "B (⊥ b)", "relative_intensity": 0, "raman_active": true, "kinetic_energy": "Ba 51%, O 27%, Ti 18%"}, {"frequency_cm-1": 92, "symmetry": "A (∥ b)", "relative_intensity": 2, "raman_active": true, "kinetic_energy": "Ba 54%, O 28%"}, {"frequency_cm-1": 126, "symmetry": "B (⊥ b)", "relative_intensity": 0, "raman_active": true, "kinetic_energy": "O 64%, Ti 26%"}, {"frequency_cm-1": 157, "symmetry": "A (∥ b)", "relative_intensity": 0, "raman_active": true, "kinetic_energy": "O 56%, Ti 30%", "motion": "shifts BO₃ groups"}, {"frequency_cm-1": 159, "symmetry": "A (∥ b)", "relative_intensity": 0, "raman_active": true, "kinetic_energy": "O 55%, Ti 32%", "motion": "shifts BO₃ groups"}, {"frequency_cm-1": 165, "symmetry": "B (⊥ b)", "relative_intensity": 8, "raman_active": true, "kinetic_energy": "O 49%, Ti 43%"}, {"frequency_cm-1": 183, "symmetry": "B (⊥ b)", "relative_intensity": 11, "raman_active": true, "kinetic_energy": "O 51%, Ti 44%"}, {"frequency_cm-1": 187, "symmetry": "A (∥ b)", "relative_intensity": 0, "raman_active": true, "kinetic_energy": "O 69%, Ti 24%"}, {"frequency_cm-1": 193, "symmetry": "B (⊥ b)", "relative_intensity": 1, "raman_active": true, "kinetic_energy": "O 55%, Ti 34%"}, {"frequency_cm-1": 207, "symmetry": "B (⊥ b)", "relative_intensity": 2, "raman_active": true, "kinetic_energy": "O 65%, Ti 23%"}, {"frequency_cm-1": 219, "symmetry": "B (⊥ b)", "relative_intensity": 2, "raman_active": true, "kinetic_energy": "O 77%"}, {"frequency_cm-1": 229, "symmetry": "A (∥ b)", "relative_intensity": 0, "raman_active": true, "kinetic_energy": "O 72%", "motion": "turns BO₃ groups"}, {"frequency_cm-1": 230, "symmetry": "B (⊥ b)", "relative_intensity": 5, "raman_active": true, "kinetic_energy": "O 66%, Ti 26%"}, {"frequency_cm-1": 252, "symmetry": "B (⊥ b)", "relative_intensity": 17, "raman_active": true, "kinetic_energy": "O 61%, Ti 27%"}, {"frequency_cm-1": 254, "symmetry": "A (∥ b)", "relative_intensity": 0, "raman_active": true, "kinetic_energy": "O 55%, Ti 35%"}, {"frequency_cm-1": 272, "symmetry": "B (⊥ b)", "relative_intensity": 6, "raman_active": true, "kinetic_energy": "O 73%"}, {"frequency_cm-1": 278, "symmetry": "A (∥ b)", "relative_intensity": 0, "raman_active": true, "kinetic_energy": "O 55%, Ti 41%"}, {"frequency_cm-1": 289, "symmetry": "B (⊥ b)", "relative_intensity": 6, "raman_active": true, "kinetic_energy": "O 68%, Ti 23%"}, {"frequency_cm-1": 290, "symmetry": "A (∥ b)", "relative_intensity": 1, "raman_active": true, "kinetic_energy": "O 57%, Ti 40%"}, {"frequency_cm-1": 312, "symmetry": "B (⊥ b)", "relative_intensity": 4, "raman_active": true, "kinetic_energy": "O 85%"}, {"frequency_cm-1": 315, "symmetry": "B (⊥ b)", "relative_intensity": 8, "raman_active": true, "kinetic_energy": "O 82%"}, {"frequency_cm-1": 316, "symmetry": "A (∥ b)", "relative_intensity": 22, "raman_active": true, "kinetic_energy": "O 73%, Ti 20%"}, {"frequency_cm-1": 335, "symmetry": "B (⊥ b)", "relative_intensity": 13, "raman_active": true, "kinetic_energy": "O 85%", "motion": "turns BO₃ groups"}, {"frequency_cm-1": 342, "symmetry": "A (∥ b)", "relative_intensity": 2, "raman_active": true, "kinetic_energy": "O 83%", "motion": "turns BO₃ groups"}, {"frequency_cm-1": 365, "symmetry": "B (⊥ b)", "relative_intensity": 26, "raman_active": true, "kinetic_energy": "O 74%, Ti 21%", "motion": "stretches Ti–O"}, {"frequency_cm-1": 375, "symmetry": "A (∥ b)", "relative_intensity": 0, "raman_active": true, "kinetic_energy": "O 69%, Ti 22%", "motion": "stretches Ti–O"}, {"frequency_cm-1": 377, "symmetry": "B (⊥ b)", "relative_intensity": 13, "raman_active": true, "kinetic_energy": "O 62%, Ti 30%", "motion": "stretches Ti–O"}, {"frequency_cm-1": 388, "symmetry": "B (⊥ b)", "relative_intensity": 13, "raman_active": true, "kinetic_energy": "O 76%, Ti 20%", "motion": "stretches Ti–O"}, {"frequency_cm-1": 389, "symmetry": "A (∥ b)", "relative_intensity": 46, "raman_active": true, "kinetic_energy": "O 70%, Ti 27%", "motion": "stretches Ti–O"}, {"frequency_cm-1": 424, "symmetry": "A (∥ b)", "relative_intensity": 28, "raman_active": true, "kinetic_energy": "O 76%, Ti 20%", "motion": "stretches Ti–O"}, {"frequency_cm-1": 428, "symmetry": "B (⊥ b)", "relative_intensity": 37, "raman_active": true, "kinetic_energy": "O 63%, Ti 34%", "motion": "stretches Ti–O"}, {"frequency_cm-1": 472, "symmetry": "A (∥ b)", "relative_intensity": 2, "raman_active": true, "kinetic_energy": "O 73%, Ti 23%", "motion": "stretches Ti–O"}, {"frequency_cm-1": 561, "symmetry": "B (⊥ b)", "relative_intensity": 0, "raman_active": true, "kinetic_energy": "O 85%", "motion": "bends BO₃ groups"}, {"frequency_cm-1": 570, "symmetry": "A (∥ b)", "relative_intensity": 0, "raman_active": true, "kinetic_energy": "O 85%", "motion": "bends BO₃ groups"}, {"frequency_cm-1": 599, "symmetry": "A (∥ b)", "relative_intensity": 0, "raman_active": true, "kinetic_energy": "O 89%", "motion": "bends BO₃ groups"}, {"frequency_cm-1": 603, "symmetry": "B (⊥ b)", "relative_intensity": 0, "raman_active": true, "kinetic_energy": "O 88%", "motion": "bends BO₃ groups"}, {"frequency_cm-1": 607, "symmetry": "A (∥ b)", "relative_intensity": 0, "raman_active": true, "kinetic_energy": "O 88%", "motion": "bends BO₃ groups"}, {"frequency_cm-1": 652, "symmetry": "B (⊥ b)", "relative_intensity": 1, "raman_active": true, "kinetic_energy": "O 79%, B 17%", "motion": "bends BO₃ groups"}, {"frequency_cm-1": 663, "symmetry": "B (⊥ b)", "relative_intensity": 2, "raman_active": true, "kinetic_energy": "O 77%, B 21%", "motion": "bends BO₃ groups"}, {"frequency_cm-1": 671, "symmetry": "A (∥ b)", "relative_intensity": 0, "raman_active": true, "kinetic_energy": "O 74%, B 22%", "motion": "bends BO₃ groups"}, {"frequency_cm-1": 686, "symmetry": "B (⊥ b)", "relative_intensity": 34, "raman_active": true, "kinetic_energy": "B 73%, O 27%", "motion": "bends BO₃ groups"}, {"frequency_cm-1": 730, "symmetry": "A (∥ b)", "relative_intensity": 0, "raman_active": true, "kinetic_energy": "B 62%, O 38%", "motion": "bends BO₃ groups"}, {"frequency_cm-1": 733, "symmetry": "B (⊥ b)", "relative_intensity": 9, "raman_active": true, "kinetic_energy": "B 73%, O 26%", "motion": "bends BO₃ groups"}, {"frequency_cm-1": 737, "symmetry": "B (⊥ b)", "relative_intensity": 2, "raman_active": true, "kinetic_energy": "B 67%, O 32%", "motion": "bends BO₃ groups"}, {"frequency_cm-1": 917, "symmetry": "A (∥ b)", "relative_intensity": 1, "raman_active": true, "kinetic_energy": "O 97%", "motion": "stretches B–O symmetrically"}, {"frequency_cm-1": 967, "symmetry": "B (⊥ b)", "relative_intensity": 5, "raman_active": true, "kinetic_energy": "O 95%", "motion": "stretches B–O"}, {"frequency_cm-1": 983, "symmetry": "A (∥ b)", "relative_intensity": 2, "raman_active": true, "kinetic_energy": "O 97%", "motion": "stretches B–O symmetrically"}, {"frequency_cm-1": 1012, "symmetry": "A (∥ b)", "relative_intensity": 7, "raman_active": true, "kinetic_energy": "O 96%", "motion": "stretches B–O symmetrically"}, {"frequency_cm-1": 1085, "symmetry": "B (⊥ b)", "relative_intensity": 79, "raman_active": true, "kinetic_energy": "B 77%, O 22%", "motion": "stretches B–O antisymmetrically"}, {"frequency_cm-1": 1124, "symmetry": "A (∥ b)", "relative_intensity": 77, "raman_active": true, "kinetic_energy": "B 75%, O 23%", "motion": "stretches B–O antisymmetrically"}, {"frequency_cm-1": 1124, "symmetry": "B (⊥ b)", "relative_intensity": 28, "raman_active": true, "kinetic_energy": "B 73%, O 25%", "motion": "stretches B–O antisymmetrically"}, {"frequency_cm-1": 1198, "symmetry": "A (∥ b)", "relative_intensity": 86, "raman_active": true, "kinetic_energy": "B 72%, O 28%", "motion": "stretches B–O antisymmetrically"}, {"frequency_cm-1": 1224, "symmetry": "A (∥ b)", "relative_intensity": 30, "raman_active": true, "kinetic_energy": "B 72%, O 27%", "motion": "stretches B–O antisymmetrically"}, {"frequency_cm-1": 1314, "symmetry": "B (⊥ b)", "relative_intensity": 20, "raman_active": true, "kinetic_energy": "B 74%, O 26%", "motion": "stretches B–O antisymmetrically"}, {"frequency_cm-1": 1344, "symmetry": "B (⊥ b)", "relative_intensity": 100, "raman_active": true, "kinetic_energy": "B 71%, O 29%", "motion": "stretches B–O antisymmetrically"}, {"frequency_cm-1": 1348, "symmetry": "A (∥ b)", "relative_intensity": 25, "raman_active": true, "kinetic_energy": "B 72%, O 28%", "motion": "stretches B–O antisymmetrically"}]}, "ground_state": {"method": "r²SCAN+U", "program": "dft", "energy_above_hull_meV_per_atom": 38, "magnetic_order": "antiferromagnetic", "kind_of_order_is_decided_in_this_method": false}, "notes_on_the_results": {"notes": ["The second strongest line, at 1198 cm⁻¹, is 86% as strong as the strongest, so a small error could make them change places.", "The Born charges, as means over directions and each element's atoms, are 2.85 for Ba, 4.39 for Ti, 2.67 for B and −2.23 for O. A line's dipole needn't follow from the mean Born charges, since their principal values run from 3.09 to 6.46 for Ti, from 0.58 to 4.06 for B and from −4.62 to −0.97 for O.", "The remaining notes are on the crystal's structure and ground state.", "The crystal's relaxation began in space group R32 with 20 atoms in the primitive cell, and didn't keep that symmetry.", "Against the structure on which the magnetic orders were first compared, the lowest one's relaxation strains the crystal by up to 1.3% and shifts atoms by up to 0.09 Å."]}, "run_times": {"this_property": ["r²SCAN+U finite-difference Γ-point phonons with their ground state (40 atoms, 96 k-points, spin-polarised): 4.8 h on 16 vCPUs (Intel Xeon).", "r²SCAN+U single point with Berry-phase polarisation, 67 runs (40 atoms, 144 k-points, spin-polarised): 49 s to 7.7 min each on 16 vCPUs, summing to 4.8 h.", "HSE06 single point (40 atoms, 24 k-points, spin-polarised): 23 min on 16 vCPUs (Intel Xeon).", "HSE06 DFPT permittivity and Born charges with their ground state (40 atoms, 24 k-points, further k-points of its own for the field's response, spin-polarised): 23 min on 32 vCPUs (Intel Xeon).", "Together these used 171 vCPU-hours."]}}